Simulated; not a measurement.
{"formula": "C12H13CsO9", "space_group": "P-1", "property": "Bader charges", "method": {"name": "r²SCAN+rVV10, with Bader's analysis of the density", "program": "our DFT code", "known_error": "In our tests on over 100 crystals, our DFT code's and VASP's mean charges of an element differed by 0.01 e in the median, and by about 0.3 e at most, in perchlorates, where our DFT code's match a calculation with all the electrons."}, "notes": ["Sites are numbered by element in the order of the structure's list, and are given only where an element's atoms differ by 0.05 e or more.", "A Bader charge is not an oxidation state: in a salt it's usually smaller, and in an alloy it also counts how the atoms share the space.", "Our own script averages the atoms' charges, and gives any maximum of the density on a bond between two like atoms of a non-metal or metalloid to those atoms.", "The remaining notes are on the crystal's structure and ground state.", "The gap in r²SCAN+rVV10 is typically 20 to 30% too narrow, by our tests."], "values": {"mean_charges_e": {"Cs": 0.92, "H": 0.28, "C": 0.57, "O": -1.26}, "charges_of_unlike_sites_e": {"H1": 0.03, "H2": 0.08, "H3": 0.63, "H4": 0.66, "H5": 0.02, "H6": 0.64, "H7": 0.65, "H8": 0.07, "H9": 0.06, "H10": 0.66, "H11": 0.05, "H12": 0.06, "H13": 0.03, "C1": 1.68, "C2": 0.04, "C3": -0.06, "C4": 0.02, "C5": 1.69, "C6": -0.05, "C7": 0.02, "C8": 1.72, "C9": 0.02, "C10": 0.05, "C11": 0.02, "C12": 1.66}, "mean_basin_volumes_Å3": {"Cs": 36.3, "H": 4.3, "C": 6.7, "O": 16.8}}, "structure": {"cell": {"a": 8.048, "b": 9.612, "c": 9.791, "alpha": 117.1, "beta": 93.95, "gamma": 98.92}, "sites": [["Cs", "2i", 0.2334, 0.0471, 0.3134], ["H", "2i", 0.005, 0.439, 0.8077], ["H", "2i", 0.0154, 0.4096, 0.5406], ["H", "2i", 0.0756, 0.8132, 0.4365], ["H", "2i", 0.1588, 0.1408, 0.9889], ["H", "2i", 0.1741, 0.6907, 0.0278], ["H", "2i", 0.235, 0.8328, 0.5547], ["H", "2i", 0.2529, 0.6608, 0.3249], ["H", "2i", 0.2809, 0.4674, 0.9588], ["H", "2i", 0.2912, 0.5441, 0.5017], ["H", "2i", 0.3431, 0.086, 0.771], ["H", "2i", 0.4204, 0.8095, 0.9927], ["H", "2i", 0.4736, 0.4087, 0.0739], ["H", "2i", 0.5176, 0.695, 0.7335], ["C", "2i", 0.0081, 0.7509, 0.8951], ["C", "2i", 0.1235, 0.4987, 0.7927], ["C", "2i", 0.1238, 0.4774, 0.6316], ["C", "2i", 0.1591, 0.6803, 0.9114], ["C", "2i", 0.2442, 0.2554, 0.7533], ["C", "2i", 0.2685, 0.5485, 0.6111], ["C", "2i", 0.2727, 0.4358, 0.8356], ["C", "2i", 0.3113, 0.9119, 0.8723], ["C", "2i", 0.3285, 0.7632, 0.8863], ["C", "2i", 0.4008, 0.6375, 0.7534], ["C", "2i", 0.4432, 0.5203, 0.8144], ["C", "2i", 0.4625, 0.5944, 0.2971], ["O", "2i", 0.0394, 0.2397, 0.2206], ["O", "2i", 0.0675, 0.1998, 0.9798], ["O", "2i", 0.1208, 0.1643, 0.6556], ["O", "2i", 0.1956, 0.8085, 0.448], ["O", "2i", 0.2724, 0.0218, 0.9899], ["O", "2i", 0.3011, 0.5742, 0.2411], ["O", "2i", 0.3424, 0.9214, 0.7513], ["O", "2i", 0.3665, 0.2074, 0.8052], ["O", "2i", 0.4734, 0.3052, 0.5709]], "relaxed_in": "r²SCAN+rVV10", "starting_structure": "a measured one from the Crystallography Open Database"}, "ground_state": {"method": "r²SCAN+rVV10", "program": "our DFT code", "energy_above_hull_meV_per_atom": 151, "magnetic_order": "none"}, "run_times": {"this_property": ["Our DFT code, r²SCAN+rVV10 single point with Bader charges (70 atoms, 64 k-points): 57 s on 16 vCPUs (AMD EPYC)."]}}